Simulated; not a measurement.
{"material": "an amorphous solid of 71.0% B₂O₃, 20.0% BaO, 9.0% Al₂O₃ by moles", "nominal_atomic_percent": {"Al": 4.09, "B": 32.27, "Ba": 4.55, "O": 59.09}, "how_its_cells_were_made": "The learned potential PET-MAD-S 1.6 cooled 6 melts of about 99 atoms (starting temperature 2700 to 3200 K) at 73 to 88 K/ps, with its pressure corrected to DFT's, to 45% of their starting temperature, and then to 300 K in a few ps. VASP, in r²SCAN+rVV10 without spin, then relaxed each glass's atoms and volume at 0 K. Springs kept the hot anions from pairing. So fast a quench leaves more disorder than a real glass has, and the composition may really crystallise or unmix.", "cell": "Number 5 of 6. One cell's values scatter about the glass's.", "atoms_in_the_cell": {"Al": 4, "B": 32, "Ba": 5, "O": 59}, "structure": {"method": "A learned potential's quench, last relaxed in r²SCAN+rVV10 by our DFT code.", "cubic_cell_side_angstrom": 11.02, "positions_angstrom": {"Al": [[0.85, 6.13, 1.98], [10.82, 10.68, 9.96], [8.2, 0.25, 0.46], [8.17, 10.01, 8.58]], "B": [[3.74, 9.28, 9.12], [7.89, 2.81, 4.96], [3.08, 5.28, 0.18], [1.3, 5.6, 4.91], [5.96, 8.24, 9.5], [2.36, 0.45, 5.99], [8.02, 10.2, 3.21], [6.17, 1.48, 10.06], [4.79, 6.14, 9.63], [0.09, 8.5, 0.67], [9.12, 5.62, 1.38], [9.33, 0.78, 4.88], [1.97, 1.5, 9.64], [9.39, 7.08, 10.46], [0.21, 7.58, 5.91], [3.56, 4.46, 4.83], [2.46, 2.98, 0.5], [9.52, 2.07, 10.11], [3.52, 1.0, 4.54], [4.72, 9.33, 0.29], [6.16, 8.92, 4.45], [5.81, 0.51, 8.04], [2.93, 2.81, 2.95], [7.66, 4.38, 3.17], [8.02, 5.21, 7.4], [5.99, 4.25, 4.86], [1.68, 10.39, 8.24], [7.89, 7.24, 8.44], [10.1, 5.52, 6.05], [5.38, 0.04, 5.6], [7.66, 3.38, 9.12], [10.55, 9.43, 7.29]], "Ba": [[2.19, 10.18, 2.23], [3.88, 7.47, 6.41], [0.01, 2.44, 6.95], [4.2, 3.31, 7.86], [6.06, 7.18, 1.86]], "O": [[4.5, 9.29, 1.6], [4.28, 5.94, 10.93], [9.08, 4.76, 6.65], [1.67, 0.14, 9.49], [8.04, 5.1, 2.1], [6.57, 0.73, 0.04], [3.02, 1.49, 3.27], [10.51, 7.79, 10.64], [8.98, 3.11, 9.32], [5.09, 0.53, 6.88], [6.73, 3.33, 5.54], [4.17, 5.78, 8.51], [6.0, 6.82, 9.69], [2.87, 1.72, 5.71], [10.04, 6.88, 6.08], [7.27, 8.47, 8.74], [9.24, 9.61, 7.3], [8.34, 3.37, 3.77], [7.15, 9.14, 3.49], [3.6, 3.74, 3.7], [8.98, 10.34, 10.11], [10.38, 5.32, 1.56], [8.33, 10.4, 1.92], [7.11, 0.24, 8.13], [2.12, 5.89, 0.83], [8.49, 10.93, 4.24], [2.13, 1.76, 11.02], [1.31, 5.63, 3.54], [0.13, 4.85, 5.55], [2.53, 4.97, 5.52], [7.56, 6.51, 7.34], [10.49, 1.36, 9.48], [5.94, 8.94, 10.76], [1.62, 0.17, 7.07], [5.16, 1.05, 9.15], [1.33, 6.98, 5.5], [5.43, 7.81, 4.37], [0.28, 9.78, 8.43], [7.31, 4.36, 8.21], [6.41, 4.77, 3.67], [10.62, 0.77, 5.06], [8.63, 6.54, 0.46], [0.27, 9.84, 0.44], [2.74, 9.43, 8.2], [9.07, 1.77, 0.32], [2.8, 10.7, 4.93], [4.93, 0.8, 4.56], [0.27, 8.88, 6.28], [8.54, 1.82, 5.57], [2.06, 2.38, 8.67], [5.95, 9.84, 5.49], [0.55, 7.91, 1.79], [3.02, 3.96, 10.75], [4.82, 4.69, 5.44], [8.97, 6.84, 9.17], [4.89, 8.7, 8.62], [6.6, 2.78, 9.73], [3.64, 9.6, 10.44], [2.3, 3.22, 1.83]]}}, "density": {"method": "The volume that VASP's r²SCAN+rVV10 gave after the learned potential's quench.", "known_error": "It was 4% from the measured density (root mean square) in 45 oxide glasses and dense films.", "g_per_cm3": 2.59}, "thermal_conductivity": {"method": "Calculated by the harmonic theory of Allen and Feldman, in r²SCAN+rVV10 without spin, by our plane-wave PAW DFT code. That relaxed the cell's atoms again at its volume, to 0.003 eV/Å, and found its force constants by perturbation theory, at 500 eV and Γ. They were interpolated to 4×4×4 wavevectors, with the long-ranged forces of the Born charges. A mode's diffusivity sums its couplings to the others by the heat flux, and we gave that sum's delta function a Gaussian's standard deviation of 1.9 meV, which is four spacings of the lower half of the modes. The modes have Bose–Einstein statistics, and the structure is frozen at every temperature. Anharmonicity, the long free paths of sound waves, any electrons' heat and a film's interfaces are left out.", "known_error": "It usually reads low, and it failed its check on films. For about 55 bulk oxide glasses at room temperature, it gave a median 0.8 of the measured value, and 0.65 to 1.1 for eight in ten. About a quarter of those were measured as diffusivities, which we multiplied by our own heat capacities. For 19 oxide and nitride films the median was 0.8 too, but that range was 0.5 to 1.6, and it predicted the changes between one laboratory's films no better than assuming none. In–Zn and In–Ga–Zn oxides read 0.45 to 0.75, and no oxide of Hf or Zr could be checked. Other temperatures are nearly unchecked, and the cold values can be much lower still, as Si₃N₄'s was at 100 K.", "at_300_k_w_per_m_k": 0.542, "along_x_y_and_z_at_300_k_w_per_m_k": [0.587, 0.474, 0.566], "by_temperature_w_per_m_k": {"100 K": 0.285, "150 K": 0.368, "200 K": 0.436, "250 K": 0.494, "300 K": 0.542, "400 K": 0.619, "500 K": 0.674, "600 K": 0.714}}, "dielectric_response": {"method": "Perturbation theory in r²SCAN+rVV10 by our DFT code, on a shifted 2×2×2 mesh, with the ions' part from the harmonic modes at Γ. One soft mode can dominate that part in a cell.", "known_error": "These weren't themselves checked against measurements. In 356 oxide cells both constants were a median 2% above those of a method in VASP, whose static constant erred by about 25% against measured oxides. That one was 1.6 to 1.8 times too high for five of nine films with much La or Zr, and only 0.4 to 0.6 of the four highest measured constants, those of Nb₂O₅, SrTa₂O₆, LaLuO₃ and a bismuth borate.", "electronic_dielectric_constant": 2.32, "static_dielectric_constant": 5.36, "mean_born_charges_e": {"Al": 2.71, "B": 2.19, "Ba": 2.58, "O": -1.59}}, "run_times": ["r²SCAN+rVV10 relaxation, perturbation theory with a field and Allen–Feldman sums in our DFT code (100 atoms): 424 s on 16 vCPUs (AMD EPYC)."]}